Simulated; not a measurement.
{"material": "amorphous SiO₂/largely crystalline HfO₂ with an oxide layer of 75% Na and 25% Ti", "family": "dipole layers between amorphous silica and largely crystalline hafnia", "design": {"dopant": "Ti", "codopant": "Na", "share": 75}, "added_cations_1e14_per_cm2": {"Na": 5.44, "Ti": 1.81}, "method": "Learned potentials made this structure. NEP89 quenched the two films, and PET-MAD relaxed them, and then, with every mass set to 25 u, melted the middle of the stack at 5000 K, held it at 3200 K for 4.5 ps, cooled it to 1400 K in 9 ps and then to 100 K, and relaxed it. r²SCAN at 500 eV (PAW, Γ point, dipole correction) then relaxed it for up to 12 steps, towards 0.12 eV/Å. Atoms tagged 0 stayed where the potentials put them, and those tagged 2 moved as one body. The undoped stacks' and crystalline oxides' values were calculated beforehand in the DFT code, with the same PAW files. A threshold shift is the vacuum step of a blank, which is the same stack with a layer of HfO₂, less this stack's.", "check_against_measurements": "This method missed its check: for six elements, differences between mean shifts were 0.32 V off, where 0.25 was allowed and predicting no change gives 0.44. That supports a large change's direction, and not its size. The other quantities are unchecked. No measured shift was compared for Na. Measured with Ti alone, in other stacks: about +0.25 V for 1 nm of its oxide (Maeng et al., Applied Physics Letters 96, 082905, 2010).", "limits": "There is no silicon channel, gate metal or fixed charge, and the layer was put at the interface by hand. The potentials have no explicit long-range electrostatics. PET-MAD's energies favour large dipoles more than r²SCAN's do, so it probably exaggerates differences between layers. The slab's free faces can set its gap. The melt's height is fixed by an assumed volume for each oxide, which the added thickness mostly repeats.", "note": "This is one small glass. Its step scatters from glass to glass by 0.6 to 1.2 V, depending on the layer, so only the mean of many is a prediction. A state's shares are as the DFT code divides it among the atoms, and another division would give other shares.", "zero_of_the_shifts": "The blank only adds HfO₂ to HfO₂, which should shift nothing, yet its vacuum step lies 0.26 ± 0.05 V from that of the stack with no layer, for an unknown cause. So the zero of these shifts is unsure by about that much, and those from the blank were mostly more negative than the measured ones.", "threshold_shift_of_all_cells_V": {"mean": -1.309, "standard_error": 0.075, "cells": 128, "mean_from_the_stack_with_no_layer": -1.045}, "r2SCAN": {"vacuum_step_hafnia_less_silica_eV": -0.663, "slab_gap_eV": 3.908, "highest_filled_state_shares": {"O": 0.96, "Si": 0.0, "Hf": 0.04, "Ti": 0.0, "Na": 0.0}, "lowest_empty_state_shares": {"O": 0.25, "Si": 0.01, "Hf": 0.09, "Ti": 0.64, "Na": 0.01}, "threshold_shift_V": -1.336, "largest_force_left_eV_per_angstrom": 0.077, "dopants": {"Na": {"effective_coordination_number": 4.11, "oxygen_bond_angstrom": 2.399, "share_of_its_oxygens_on_Si": 0.36, "share_of_its_oxygens_on_Hf": 0.73}, "Ti": {"effective_coordination_number": 3.82, "oxygen_bond_angstrom": 1.823, "share_of_its_oxygens_on_Si": 0.38, "share_of_its_oxygens_on_Hf": 0.62}}, "Si_O_Si_bridges": 44, "oxygens_on_one_Si": 8, "O_O_bonds": 0}, "HSE06_on_that_structure": {"vacuum_step_hafnia_less_silica_eV": -0.733, "slab_gap_eV": 5.132}, "structure_from_the_learned_potentials": {"cell_angstrom": [10.5, 10.5, 28.0], "elements": "O O O O Si O O Si O O O Si O O Si O O Si O O O O O O O O O O Si O Si O Si O O Si O Si O O O O Si O Si O O Si O O Si Si Si O O Si O O O O O Si Si O Si Si O Si Si Si O O O O O O O O O O O Hf Hf O Hf Hf O O O O O O O O O O O O O Hf O Hf O Hf O O O Hf O O O O Hf O O O O O Hf O Hf O Hf Hf Hf Hf Hf Hf Hf Hf O O O Hf Hf O O Hf O O O Hf O Hf Ti Na O Na Na O O Na O O O Na O Ti Na", "tags": "101111010100111100110011010010011000100010010101010101110000000101001001112111112221212111222121222222121211122211112212112111112122122222221112111111111111111", "positions_angstrom": [[0.96, 1.849, 9.888], [8.316, 8.392, 5.401], [6.065, 4.267, 11.491], [2.585, 3.21, 11.923], [3.542, 1.933, 11.852], [10.454, 3.108, 11.952], [6.318, 6.711, 5.222], [6.258, 3.197, 12.692], [1.421, 1.264, 5.476], [6.419, 0.321, 10.41], [6.534, 1.057, 5.901], [5.37, 5.598, 5.914], [4.082, 9.429, 10.172], [4.303, 5.228, 9.642], [8.65, 8.542, 12.93], [4.879, 2.318, 12.825], [9.181, 1.003, 5.542], [1.27, 0.757, 8.773], [8.08, 9.991, 12.389], [9.046, 1.142, 10.597], [0.269, 9.429, 5.677], [5.67, 9.144, 5.709], [8.022, 7.325, 12.075], [3.059, 7.455, 8.885], [2.613, 5.385, 7.517], [6.466, 6.52, 10.19], [7.86, 4.992, 8.078], [8.038, 2.604, 7.259], [5.321, 5.62, 10.933], [3.978, 0.631, 5.677], [2.709, 4.539, 6.133], [9.142, 6.179, 10.0], [2.633, 8.673, 9.881], [3.137, 3.019, 6.43], [5.168, 0.045, 7.974], [8.206, 8.943, 8.301], [1.523, 9.76, 9.413], [0.126, 0.5, 6.06], [1.202, 4.577, 5.54], [2.591, 0.856, 7.846], [3.232, 0.633, 12.806], [9.595, 8.329, 7.722], [6.825, 8.054, 5.983], [4.444, 6.342, 12.022], [2.78, 1.459, 6.345], [4.098, 1.492, 10.331], [8.992, 4.563, 5.739], [7.916, 7.125, 10.499], [10.44, 6.802, 5.748], [7.351, 2.084, 12.249], [10.389, 5.257, 6.221], [1.225, 7.631, 12.64], [3.793, 6.082, 8.358], [10.279, 8.406, 12.806], [9.411, 3.55, 9.643], [7.692, 0.734, 11.398], [3.939, 5.173, 5.245], [8.042, 10.459, 7.735], [7.034, 8.044, 7.612], [0.086, 0.824, 7.672], [4.993, 6.322, 7.314], [9.786, 8.22, 6.107], [7.77, 4.099, 6.728], [8.123, 8.626, 9.866], [9.235, 4.966, 8.948], [4.954, 0.24, 9.646], [6.305, 4.276, 6.07], [5.329, 0.082, 6.351], [10.08, 2.417, 10.585], [7.97, 1.132, 6.624], [10.423, 5.112, 7.856], [1.973, 7.953, 11.187], [4.526, 2.679, 18.619], [10.039, 3.675, 19.155], [5.95, 7.012, 22.724], [9.967, 7.128, 19.069], [9.954, 2.205, 16.456], [5.043, 5.267, 16.496], [4.845, 0.084, 19.15], [2.846, 6.734, 15.818], [8.713, 1.76, 20.962], [1.993, 8.757, 22.35], [4.579, 0.008, 21.251], [4.89, 9.355, 14.667], [9.826, 3.51, 21.251], [6.85, 9.418, 15.554], [5.991, 5.255, 20.768], [1.594, 2.289, 17.55], [8.669, 10.29, 15.932], [6.295, 0.267, 17.211], [8.392, 7.006, 22.776], [3.14, 0.008, 22.775], [3.464, 5.258, 20.962], [1.142, 5.991, 12.716], [0.699, 7.01, 22.722], [10.065, 10.367, 19.115], [5.95, 3.508, 22.726], [0.742, 8.756, 20.765], [3.14, 3.508, 22.778], [1.992, 5.258, 22.35], [8.391, 0.007, 22.774], [7.245, 8.757, 22.351], [2.965, 0.303, 15.847], [1.993, 1.756, 22.35], [10.314, 5.276, 16.862], [0.741, 5.258, 20.764], [6.913, 8.186, 17.138], [0.978, 8.886, 18.647], [2.269, 4.744, 17.668], [3.463, 1.759, 20.962], [8.715, 8.757, 20.961], [8.712, 5.259, 20.96], [8.028, 1.584, 16.25], [2.205, 8.319, 13.721], [2.232, 10.407, 18.66], [6.775, 3.126, 17.069], [8.391, 3.509, 22.778], [5.991, 1.75, 20.768], [0.935, 3.803, 16.126], [0.74, 1.749, 20.766], [3.26, 1.27, 17.697], [2.036, 7.103, 18.715], [7.243, 1.756, 22.352], [5.572, 8.732, 18.484], [4.46, 0.85, 14.488], [0.659, 5.537, 18.663], [10.312, 1.782, 18.522], [6.207, 1.638, 18.681], [4.578, 3.509, 21.254], [2.775, 8.682, 15.644], [3.14, 7.007, 22.776], [5.991, 8.756, 20.768], [0.991, 8.856, 16.6], [9.829, 0.009, 21.249], [7.243, 5.258, 22.352], [3.463, 8.758, 20.961], [0.7, 3.51, 22.72], [4.578, 7.01, 21.251], [5.95, 0.009, 22.724], [0.699, 0.008, 22.722], [6.519, 0.974, 14.813], [3.595, 6.279, 17.577], [10.315, 3.818, 14.409], [9.829, 7.008, 21.249], [5.552, 3.717, 15.86], [2.409, 5.345, 10.897], [4.885, 6.959, 19.118], [9.38, 7.511, 16.342], [3.696, 5.727, 14.046], [4.307, 2.384, 15.886], [8.257, 1.617, 18.311], [4.242, 8.592, 12.474], [8.067, 8.283, 14.4], [6.386, 3.868, 14.164], [4.051, 8.495, 17.257], [0.347, 0.232, 15.358], [2.261, 3.99, 14.606], [1.042, 4.074, 13.176], [7.678, 5.094, 18.726]]}, "structure_after_r2SCAN": {"cell_angstrom": [10.5, 10.5, 28.0], "elements": "O O O O Si O O Si O O O Si O O Si O O Si O O O O O O O O O O Si O Si O Si O O Si O Si O O O O Si O Si O O Si O O Si Si Si O O Si O O O O O Si Si O Si Si O Si Si Si O O O O O O O O O O O Hf Hf O Hf Hf O O O O O O O O O O O O O Hf O Hf O Hf O O O Hf O O O O Hf O O O O O Hf O Hf O Hf Hf Hf Hf Hf Hf Hf Hf O O O Hf Hf O O Hf O O O Hf O Hf Ti Na O Na Na O O Na O O O Na O Ti Na", "tags": "101111010100111100110011010010011000100010010101010101110000000101001001112111112221212111222121222222121211122211112212112111112122122222221112111111111111111", "positions_angstrom": [[0.939, 1.822, 9.901], [8.316, 8.392, 5.401], [6.158, 4.324, 11.404], [2.589, 3.356, 11.716], [3.516, 2.068, 11.743], [10.4, 2.843, 12.092], [6.318, 6.711, 5.222], [6.284, 3.256, 12.616], [1.421, 1.264, 5.476], [6.386, 0.315, 10.403], [6.534, 1.057, 5.901], [5.37, 5.598, 5.914], [4.06, 9.46, 10.156], [4.316, 5.21, 9.612], [8.62, 8.547, 12.88], [4.863, 2.452, 12.715], [9.181, 1.003, 5.542], [1.27, 0.757, 8.773], [8.046, 10.005, 12.359], [8.991, 1.134, 10.504], [0.269, 9.429, 5.677], [5.67, 9.144, 5.709], [7.975, 7.327, 12.043], [3.078, 7.466, 8.861], [2.613, 5.385, 7.517], [6.437, 6.58, 10.122], [7.86, 4.992, 8.078], [8.038, 2.604, 7.259], [5.338, 5.638, 10.877], [3.978, 0.631, 5.677], [2.709, 4.539, 6.133], [9.122, 6.212, 9.964], [2.635, 8.69, 9.84], [3.137, 3.019, 6.43], [5.168, 0.045, 7.974], [8.206, 8.943, 8.301], [1.507, 9.748, 9.366], [0.126, 0.5, 6.06], [1.202, 4.577, 5.54], [2.591, 0.856, 7.846], [3.195, 0.783, 12.714], [9.595, 8.329, 7.722], [6.825, 8.054, 5.983], [4.443, 6.337, 11.965], [2.78, 1.459, 6.345], [4.099, 1.547, 10.248], [8.992, 4.563, 5.739], [7.894, 7.146, 10.466], [10.44, 6.802, 5.748], [7.348, 2.108, 12.187], [10.389, 5.257, 6.221], [1.196, 7.694, 12.561], [3.793, 6.082, 8.358], [10.24, 8.442, 12.686], [9.495, 3.62, 9.762], [7.665, 0.741, 11.358], [3.939, 5.173, 5.245], [8.042, 10.459, 7.735], [7.034, 8.044, 7.612], [0.086, 0.824, 7.672], [4.993, 6.322, 7.314], [9.786, 8.22, 6.107], [7.77, 4.099, 6.728], [8.123, 8.654, 9.864], [9.235, 4.966, 8.948], [4.934, 0.268, 9.629], [6.305, 4.276, 6.07], [5.329, 0.082, 6.351], [10.065, 2.367, 10.619], [7.97, 1.132, 6.624], [10.423, 5.112, 7.856], [1.967, 7.964, 11.122], [4.61, 2.75, 18.485], [10.175, 3.688, 19.009], [6.022, 7.07, 22.581], [10.035, 7.242, 18.933], [10.006, 2.26, 16.214], [5.183, 5.291, 16.604], [4.876, 0.168, 19.015], [3.064, 6.778, 15.589], [8.785, 1.819, 20.819], [2.065, 8.816, 22.208], [4.651, 0.067, 21.108], [4.893, 9.425, 14.526], [9.899, 3.569, 21.108], [6.852, 9.471, 15.448], [6.063, 5.314, 20.625], [1.622, 2.375, 17.387], [8.685, 10.339, 15.754], [6.33, 0.269, 17.104], [8.464, 7.065, 22.634], [3.212, 0.066, 22.632], [3.536, 5.317, 20.82], [1.134, 6.059, 12.629], [0.772, 7.069, 22.58], [10.112, 10.404, 18.981], [6.022, 3.566, 22.583], [0.815, 8.815, 20.622], [3.213, 3.566, 22.635], [2.064, 5.316, 22.207], [8.464, 0.066, 22.632], [7.317, 8.816, 22.209], [3.033, 0.358, 15.75], [2.065, 1.814, 22.208], [10.233, 5.384, 16.778], [0.813, 5.317, 20.621], [6.916, 8.205, 17.019], [1.024, 8.934, 18.511], [2.214, 4.854, 17.411], [3.536, 1.818, 20.819], [8.787, 8.816, 20.818], [8.784, 5.318, 20.818], [8.091, 1.641, 16.077], [2.154, 8.427, 13.622], [2.236, 10.515, 18.516], [6.81, 3.104, 16.927], [8.464, 3.568, 22.635], [6.063, 1.808, 20.626], [0.817, 3.905, 16.009], [0.812, 1.808, 20.624], [3.287, 1.368, 17.573], [2.088, 7.146, 18.597], [7.316, 1.815, 22.21], [5.59, 8.822, 18.356], [4.46, 0.937, 14.368], [0.648, 5.607, 18.533], [10.398, 1.813, 18.378], [6.287, 1.692, 18.542], [4.65, 3.568, 21.112], [2.849, 8.736, 15.506], [3.213, 7.066, 22.633], [6.064, 8.814, 20.625], [1.063, 8.87, 16.461], [9.901, 0.068, 21.106], [7.316, 5.316, 22.21], [3.536, 8.817, 20.818], [0.772, 3.568, 22.577], [4.651, 7.068, 21.109], [6.023, 0.068, 22.581], [0.772, 0.067, 22.58], [6.511, 1.033, 14.703], [3.604, 6.355, 17.431], [10.125, 4.267, 14.319], [9.901, 7.067, 21.106], [5.597, 3.784, 15.79], [2.412, 5.43, 10.84], [4.971, 6.998, 18.965], [9.335, 7.498, 16.278], [3.533, 5.535, 13.821], [4.308, 2.507, 15.741], [8.344, 1.634, 18.114], [4.283, 8.547, 12.431], [8.066, 8.277, 14.351], [6.431, 3.93, 14.083], [4.051, 8.545, 17.167], [0.385, 0.195, 15.152], [2.063, 3.842, 14.422], [0.838, 4.159, 13.094], [6.851, 5.642, 18.409]]}, "run_times": ["melt and quench of 2 cells with the learned potential PET-MAD, 64 runs (159 atoms): 2,550 to 6,234 s each on 4 vCPUs (AMD EPYC, Intel Xeon).", "r²SCAN relaxation, 128 runs (159 atoms): 99 to 938 s each on 16 vCPUs (AMD EPYC, Intel Xeon).", "HSE06 single point, 4 runs (159 atoms): 542 to 815 s each on 16 vCPUs (AMD EPYC, Intel Xeon)."]}